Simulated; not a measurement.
{"formula": "SrH4P2O6", "space_group": "P-1", "property": "lattice thermal conductivity", "of": {"temperature_K": 600}, "method": {"name": "the phonons' Boltzmann equation with three-phonon, four-phonon and isotope scattering, and wave-like tunnelling between branches, on forces from r²SCAN+rVV10", "program": "The DFT code, phono3py 4.13 and FourPhonon 1.3, with our own scripts for the force constants", "known_error": "In our tests near 300 K, some in PBEsol, crystals that were too anharmonic for this method or had imaginary modes came out at 0.3 to 4 times the measured value."}, "notes": ["An element's sites are numbered in the order in which the structure lists them.", "Wavevectors q are in the reciprocal axes of the conventional cell.", "The remaining notes are on the crystal's structure and ground state.", "The gap in r²SCAN+rVV10 is typically 20 to 30% too narrow, by our tests."], "caution": "Some of these results are doubtful; see the notes after them.", "structure": {"cell": {"a": 5.801, "b": 7.171, "c": 7.777, "alpha": 96.42, "beta": 104.84, "gamma": 107.02}, "sites": [["Sr", "2i", 0.1649, 0.2872, 0.4588], ["H", "2i", 0.0895, 0.7305, 0.0809], ["H", "2i", 0.2668, 0.0328, 0.942], ["H", "2i", 0.3481, 0.6045, 0.9469], ["H", "2i", 0.4397, 0.0503, 0.7099], ["P", "2i", 0.1735, 0.7623, 0.2708], ["P", "2i", 0.4511, 0.7259, 0.8377], ["O", "2i", 0.0736, 0.5717, 0.3326], ["O", "2i", 0.0978, 0.928, 0.3506], ["O", "2i", 0.275, 0.1395, 0.0386], ["O", "2i", 0.2891, 0.8567, 0.7847], ["O", "2i", 0.4734, 0.82, 0.3193], ["O", "2i", 0.4862, 0.6018, 0.6842]], "relaxed_in": "r²SCAN+rVV10", "starting_structure": "a measured one from the Crystallography Open Database"}, "values": {"conductivity_W_per_m_K": null}, "ground_state": {"method": "r²SCAN+rVV10", "program": "dft", "energy_above_hull_meV_per_atom": 5, "magnetic_order": "none"}, "notes_on_the_results": {"notes": ["The conductivity isn't settled, since the calculation gives its phonons a mean width of 15.4% of their frequencies, counting none as over 100%, which is too wide for the method, whose limit is 8%. That width may be the method's error, since the crystal has stiff bonds, with phonons up to 3294 cm⁻¹, and where such bonds swing, as in a molecular ion, this method can overstate four-phonon scattering. Without four-phonon scattering, whose calculated rates are unsure once they are so high, the mean width would be 3.5%. The fitted force constants give no imaginary phonon.", "Much of the heat would pass by tunnelling between modes, which this method overestimates in a crystal of weakly bound layers, chains or molecules. The solution itself came to 1.28 W/(m K), as a mean over directions. That and the figures below may be far off, and count as no values. In our tests, crystals that were too anharmonic mostly came out at 0.4 to 0.9 times their measured conductivities, but CuI at 4 times. The force constants were fitted to the forces in 142 randomly displaced supercells, with Born charges found by perturbation theory with r²SCAN.", "By direction, the solution came to 1.06 W/(m K) along a, 1.60 along b and 1.15 along c, and its principal values are 0.88, 1.23 and 1.72. The lowest lies 38° from the normal to b and c. The lowest isn't settled, since much of it is tunnelling between modes, which this method overestimates across weakly bound layers or chains.", "The heat capacity is 2.74 MJ/(m³ K). In displacements as large as classical thermal motion's, the cubic forces are 22% of the harmonic ones. The strongest bonds set that figure, which says little of a loosely held atom. Over all the modes, most of which carry little heat, the phonons' widths are on average 15.4% of their frequencies, and would be 3.5% without four-phonon scattering. Four-phonon collisions make 40% of the scattering of those that carry the heat.", "Half of the heat is carried by phonons below 42 cm⁻¹, and nine tenths below 130, in a spectrum that reaches 3294 and whose widest gap runs from 1290 to 2482. Half is carried by free paths of over 6.7 nm, in modes that hold 0.39% of the heat capacity. Half is carried by phonons that are faster than 2.8 km/s, and half by those that live longer than 2.5 ps. These medians follow whichever modes still carry the heat, so more scattering can raise them.", "By frequency, in steps of 25 cm⁻¹ from zero, the shares of the heat are 15, 49, 18, 5, 3, 2, 1, 1 and 1%, with 5% above 225. By branch, counted from the lowest at each wavevector, the first 6 carry 23, 32, 29, 2, 1 and 1%, and the other 72 together 13%.", "These are the 8 modes with the largest shares of the heat on this mesh of 245 wavevectors, each with its number of equivalent wavevectors, its frequency, speed and lifetime, and their joint share: branch 2 at q = (0, 1/7, 0), ×2, 24 cm⁻¹, 3.3 km/s, 12 ps, 4.7%; branch 3 at q = (0, 1/7, 0), ×2, 42 cm⁻¹, 5.7 km/s, 3.8 ps, 4.3%; branch 3 at q = (1/7, 0, 0), ×2, 42 cm⁻¹, 4.5 km/s, 4.7 ps, 4.3%; branch 3 at q = (0, 0, 1/5), ×2, 36 cm⁻¹, 4.1 km/s, 4.8 ps, 3.9%; branch 3 at q = (1/7, −1/7, 0), ×2, 48 cm⁻¹, 5.0 km/s, 2.6 ps, 2.9%; branch 3 at q = (0, 1/7, −1/5), ×2, 41 cm⁻¹, 5.0 km/s, 2.6 ps, 2.8%; branch 2 at q = (1/7, 0, 0), ×2, 29 cm⁻¹, 3.2 km/s, 6.0 ps, 2.7%; branch 2 at q = (1/7, 0, −1/5), ×2, 31 cm⁻¹, 2.8 km/s, 6.2 ps, 2.4%. The modes nearest Γ also stand for the longer waves that the mesh misses, so their shares, and those of the lowest frequencies, depend on the mesh. The four-phonon rates are sampled at random, so the lifetime and share of a mode that is scattered mostly that way can be far off.", "It would be 37% higher without four-phonon scattering, the same with one isotope of each element, and the same by relaxation times, which treat every collision as resisting the flow. Tunnelling between modes gives 63% of it, or 0.80 W/(m K), which is left out of the shares of the heat above. Our own correction for the longest sound waves, which phono3py's mesh samples poorly, gives 8% of the conductivity. In grains of 100 nm, whose walls scatter every phonon, it is 1.23 W/(m K), or 96% as much. That includes 0.80 W/(m K) of tunnelling, which was calculated again with the walls' scattering added to the modes' widths. Of the heat in those grains, tunnelling aside, half is carried below 42 cm⁻¹ and nine tenths below 143, and the lowest three branches carry 82%. Tunnelling isn't calculated again for the mean values without four-phonon scattering and with one isotope of each element, but is held at 0.80 W/(m K).", "By the fitted force constants, the lowest optical mode at Γ is 77 cm⁻¹, with 74% of its kinetic energy on O (19% on O3 and 18% on O5) and 20% on P (14% on P2); and the lowest mode of the waves that double the cell, at q = (0, 0, 1/2), is 29 cm⁻¹, with 40% of its kinetic energy on Sr, 35% on O and 23% on P (13% on P1 and 10% on P2). Under 40 cm⁻¹ the fit can be off by tens of cm⁻¹, and can hide a weak instability. A mode can be low because its atoms are heavy, so these shares needn't show which atom is held most loosely.", "At 600 K its phonons are strongly damped. Heat then also shifts their frequencies, which is left out, and can change the value by a third or more. The widths and the four-phonon share may be too high, and the conductivity too low, since the crystal has stiff bonds, with phonons up to 3294 cm⁻¹, and where such bonds swing, as in a molecular ion, this method can overstate four-phonon scattering. Hydrogen's zero-point motion is large, and its effect on the force constants is left out. In our test, r²SCAN gave LiH 1.5 times its measured conductivity, and NaH 3 times a pressed pellet's.", "A separate calculation of its harmonic spectrum, by frozen waves, found no imaginary mode at its own wavevectors."]}, "run_times": {"this_property": ["Drawing of randomly displaced supercells: 4 s on 4 vCPUs (AMD EPYC).", "r²SCAN+rVV10 single point, 146 runs: from 6 s (78 atoms, 4 k-points) to 30 s (130 atoms, 2×2×2 k-mesh) on 16 vCPUs (AMD EPYC), summing to 28 min.", "r²SCAN DFPT permittivity and Born charges with their ground state (26 atoms, 36 k-points, further k-points of its own for the field's response): 13 s on 16 vCPUs (AMD EPYC).", "phono3py and FourPhonon, phonon Boltzmann transport with three-phonon scattering and randomly sampled four-phonon processes, after a fit of force constants to given forces (26 atoms, 245 three-phonon q-points): 32 min on 16 vCPUs (AMD EPYC).", "Together these used 16 vCPU-hours."]}}